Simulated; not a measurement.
{"formula": "CrPSe2S2", "space_group": "C2/m", "property": "band gap and magnetic moments under pressure", "method": {"name": "r²SCAN+rVV10, from cells of slightly less and more volume with the shape and atoms relaxed, at 0 K", "program": "dft", "known_error": "In our tests of r²SCAN on nine mostly stiff crystals without moments, the gap's dE/d ln V was on average 1.0 eV from the measured one and its dE/dP 7 meV per GPa, though a soft crystal's error per GPa can be many times that, and those tests say nothing of a magnet's slopes."}, "notes": ["Its molecules, chains or layers are only weakly bound to one another, so the modulus, and any slope per GPa, is rough.", "The remaining notes are on the crystal's structure and ground state.", "Without a U, the gap in r²SCAN+rVV10 of a compound with moments on an open d shell can be several times too narrow.", "r²SCAN+rVV10 can choose the wrong magnetic order, or give one to a crystal that really has none."], "caution": "Some of these results are doubtful; see the notes after them.", "values": {"gap_slope_with_pressure_meV_per_GPa": -23.0, "gap_slope_with_log_volume_eV": 0.59, "least_direct_gap_slope_with_log_volume_eV": 0.59, "log_moment_slope_with_log_volume": 0.16, "hydrostatic_bulk_modulus_GPa": 25.6}, "structure": {"cell": {"a": 11.299, "b": 7.524, "c": 6.19, "beta": 91.71}, "sites": [["Cr", "4g", 0, 0.2436, 0], ["P", "4i", 0.2017, 0, 0.8396], ["Se", "4i", 0.1282, 0, 0.172], ["Se", "4i", 0.3985, 0, 0.7896], ["S", "8j", 0.1352, 0.2276, 0.7098]], "relaxed_in": "r²SCAN+rVV10", "starting_structure": "a calculated one from the Open Quantum Materials Database"}, "ground_state": {"method": "r²SCAN+rVV10", "program": "dft", "energy_above_hull_meV_per_atom": 0, "band_gap_eV": 1.16, "magnetic_order": "antiferromagnetic"}, "notes_on_the_results": {"notes": ["With 2% less and more volume (steps of 0.02 in ln V), and the shape and atoms relaxed, in the same magnetic order, the pressure changes by +0.56 and −0.46 GPa, which is a bulk modulus of 25.6 GPa. Each 1% of volume changes a by 0.12%, b by 0.17% and c by 0.70%, and the angles too.", "The r²SCAN+rVV10 gap changes by −12 meV when squeezed and by +12 meV when stretched, so dE/d ln V is 0.59 eV and dE/dP is −23.0 meV per GPa.", "The gap stays direct, so the least direct gap has nearly the same slope.", "The integral of the spin density's size, which is 0.60 μB per atom, changes by −0.33% when squeezed and by +0.32% when stretched, so d ln m/d ln V is 0.16.", "A slope of under 1 eV in the volume is within the method's error, so even its sign is unsure."]}, "run_times": {"this_property": ["r²SCAN+rVV10 relaxation in a fixed cell, 9 runs (24 atoms, 75 k-points, spin-polarised): from 22 s (1 step) to 66 s (5 steps) on 16 vCPUs (AMD EPYC), summing to 6.5 min.", "r²SCAN+rVV10 single point with band energies, 3 runs (24 atoms, 75 k-points, bands at 46 k-points, spin-polarised): 29 to 34 s each on 16 vCPUs (AMD EPYC), summing to 96 s.", "Together these used 2.2 vCPU-hours."]}}